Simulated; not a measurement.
{"formula": "K2CaCeF8", "space_group": "I-4m2", "property": "refractive index and optical absorption", "method": {"name": "r²SCAN by independent particles, moved to HSE06's gap, without excitons, local fields, phonons or spin–orbit coupling", "program": "dft", "known_error": "In our tests on 54 crystals with direct gaps over 1.2 eV, it missed the refractive index measured below the gap by 3% on average, while Abbe numbers were about a quarter too high, and absorption near the edge was often only half the measured."}, "notes": ["r²SCAN misplaces the f levels of Ce, so the transitions from or to them are unreliable.", "The onsets share the error of HSE06's gap. In our three tests on gaps that end in an empty f level, HSE06 without spin–orbit coupling lay 0 to 1.1 eV above the measured optical gap.", "The remaining notes are on the crystal's structure and ground state.", "The gap of a halide in r²SCAN is typically 25 to 35% too narrow, by our tests."], "caution": "Some of these results are doubtful; see the notes after them.", "structure": {"cell": {"a": 5.831, "c": 10.962}, "sites": [["K", "2a", 0, 0, 0], ["K", "2c", 0, 0.5, 0.25], ["Ca", "2b", 0, 0, 0.5], ["Ce", "2d", 0, 0.5, 0.75], ["F", "16j", 0.2115, 0.2611, 0.6288]], "relaxed_in": "r²SCAN", "starting_structure": "a calculated one from the Alexandria database"}, "values": {"refractive_index_at_long_wavelengths": 1.54, "electronic_permittivity": 2.36, "refractive_index_at_589_nm": 1.56, "refractive_index_at_589_nm_by_polarisation": {"across c": 1.55, "along c": 1.56}, "birefringence_at_long_wavelengths": 0.005, "birefringence_at_589_nm": 0.006, "abbe_number": 35, "onset_of_direct_absorption_at_1_per_μm_eV": 4.78, "onset_above_band_gap_eV": 0.13, "onset_of_direct_absorption_at_10_per_μm_eV": 4.91, "direct_absorption_at_589_nm_per_μm": 0, "efficiency_of_an_ideal_solar_cell_0.5_μm_thick_by_direct_absorption_percent": 0.0}, "ground_state": {"method": "r²SCAN", "program": "dft", "energy_above_hull_meV_per_atom": 28, "magnetic_order": "none"}, "notes_on_the_results": {"notes": ["Every transition is moved up by 1.72 eV, which makes the least direct gap 4.69 eV, as in HSE06. The band gap in HSE06 is 4.66 eV, and without phonons nothing is absorbed between the two.", "The transition across r²SCAN's least direct gap, at Γ, is forbidden or nearly so: its Kane energy 2|p|²/m is under 0.01 eV. No transition at that point up to 3.0 eV higher has a mean Kane energy of 1 eV.", "Up to 12 eV, the mean ε₂, smoothed by 0.1 eV, has peaks of 1.9 at 5.1 eV, 1.3 at 7.4 eV and 2.5 at 11.8 eV.", "Spin–orbit coupling, which is left out, narrows the least direct gap by 0.15 eV, and may move the onsets by as much."]}, "run_times": {"this_property": ["HSE06 single point with band energies (12 atoms, 75 k-points, bands at 5 k-points): 40 s on 16 vCPUs (AMD EPYC).", "r²SCAN single point with independent-particle optics (12 atoms, 5×5×5 k-mesh, 105 bands, k·p interpolation between the k-points): 74 s on 4 vCPUs (Intel Xeon).", "r²SCAN single point with independent-particle optics (12 atoms, 5×5×5 k-mesh, 1 k-point for the optics, 38 empty bands): 26 s on 4 vCPUs (Intel Xeon).", "Together these used 17 vCPU-minutes."]}}